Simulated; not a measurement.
{"formula": "ThFe4P12", "space_group": "Im-3", "property": "band gap under pressure", "method": {"name": "r²SCAN, from cells of slightly less and more volume with the shape and atoms relaxed, at 0 K", "program": "dft", "known_error": "In our tests of r²SCAN on nine mostly stiff crystals without moments, the gap's dE/d ln V was on average 1.0 eV from the measured one and its dE/dP 7 meV per GPa, though a soft crystal's error per GPa can be many times that."}, "notes": ["The slopes leave out spin–orbit coupling, which can change them."], "structure": {"cell": {"a": 7.781}, "sites": [["Th", "2a", 0, 0, 0], ["Fe", "8c", 0.25, 0.25, 0.25], ["P", "24g", 0, 0.1517, 0.3516]], "relaxed_in": "r²SCAN", "starting_structure": "a measured one from the Crystallography Open Database"}, "values": {"gap_slope_with_pressure_meV_per_GPa": -8.4, "gap_slope_with_log_volume_eV": 1.44, "least_direct_gap_slope_with_log_volume_eV": 1.44, "hydrostatic_bulk_modulus_GPa": 171}, "ground_state": {"method": "r²SCAN", "program": "dft", "energy_above_hull_meV_per_atom": 0, "band_gap_eV": 0.78, "band_gap_with_spin_orbit_eV": 0.77, "magnetic_order": "none"}, "notes_on_the_results": {"notes": ["With 2% less and more volume (steps of 0.02 in ln V), and the shape and atoms relaxed, the pressure changes by +3.58 and −3.27 GPa, which is a bulk modulus of 171 GPa.", "The r²SCAN gap changes by −29 meV when squeezed and by +29 meV when stretched, so dE/d ln V is 1.44 eV and dE/dP is −8.4 meV per GPa.", "The gap stays direct, so the least direct gap has nearly the same slope.", "The remaining notes are on the crystal's structure and ground state.", "At its size, the gap in r²SCAN is typically 20 to 40% too narrow, by our tests, and can be under half the real one."]}, "run_times": {"this_property": ["r²SCAN relaxation in a fixed cell, 3 runs (17 atoms, 6×6×6 k-mesh): from 9 s (2 steps) to 11 s (3 steps) on 16 vCPUs (AMD EPYC), summing to 31 s.", "r²SCAN single point with band energies, 3 runs (17 atoms, 5×5×5 k-mesh, bands at 25 k-points): 13 to 14 s each on 4 vCPUs (AMD EPYC), summing to 41 s.", "Together these used 11 vCPU-minutes."]}}